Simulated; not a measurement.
{"material": "amorphous Ta₈₇Te₁₃ oxide", "family": "optical oxide films and glasses", "design": {"base": "Ta", "second": "Te", "second_percent": 13, "third": null, "third_percent": 0, "fourth": null, "fourth_percent": 0}, "nominal_atomic_percent": {"O": 70.89, "Ta": 25.33, "Te": 3.78}, "method": "The learned potential PET-MAD-S 1.6 cooled 6 melts of about 102 atoms (starting temperature 4000 to 4500 K) at 88 to 99 K/ps, with its pressure corrected to DFT's, to 45% of their starting temperature, and then to 300 K in a few ps. r²SCAN+rVV10 then relaxed each glass's atoms and volume at 0 K. Springs kept the hot anions from pairing. So fast a quench leaves more disorder than a real glass has, and the composition may really crystallise or unmix. VASP then calculated the cells in r²SCAN+rVV10 at one k-point, without spin. A cell counts as relaxed if no force is over 0.15 eV/Å. A learned potential proposes how the ions follow a strain or a field, and directions in which it slides are pinned. That can leave one cell's modulus a fifth too high. The moduli are Voigt's averages, an upper bound. Neighbours are counted within 1.32 times the cation's usual distance to its three nearest anions, and their means are over the cations. The mean bond length averages each kind of bond's median. The formation energy is from the elements' crystals and molecules, whose runs had their own cutoff and k-meshes, with no correction. The electrons' responses are plain r²SCAN's. The spectrum is of independent electrons on a finer mesh, with the empty bands raised by HSE06's shift. Tauc's line is fitted where α is 30,000 to 200,000 per cm, and no gap is given where it ends well below the cells' lowest transitions. The index is at 633 nm, from ε∞ in a finite field, with that spectrum's dispersion.", "check_against_measurements": {"summary": "Against measurements on dense films and bulk glasses of oxides and oxynitrides, this method's mean error, and its root-mean-square error in a change, were: density 1% low and 5% (45 cases); Young's modulus 18% low and 21% (29 cases); index 1% high and 3% (34 cases); dielectric constant κ 3% low and 37% (76 cases); Tauc gap 13% low and 23% (31 cases, and 1 with no value). Over amorphous materials of all sorts, they were 1% high and 2% for 50 bond lengths, and 1% high and 13% for 53 coordination numbers. No formation energy or thermal conductivity was compared.", "properties": {"density": {"bar": "met", "least_change_taken_as_resolved": "12%"}, "Young's modulus": {"bar": "missed, with an error in a change of 21% (23% among films), against a bar of 11% and 64% for predicting no change", "least_change_taken_as_resolved": "26%"}, "refractive index": {"bar": "missed, with an error in a change of 4.1% among films, against a bar of 3.5% and 19% for predicting no change", "least_change_taken_as_resolved": "7%"}, "dielectric constant κ": {"bar": "missed, with an error in a change of 37% (45% among films), against a bar of 15% and 90% for predicting no change", "least_change_taken_as_resolved": "57%"}, "Tauc gap": {"bar": "missed, with an error in a change of 23%, against a bar of 9% and 39% for predicting no change", "least_change_taken_as_resolved": "26%"}, "mean bond length": {"bar": "missed, with an error in a change of 2.7% among films, against a bar of 2% and 22% for predicting no change", "least_change_taken_as_resolved": "4%"}, "mean coordination number": {"bar": "missed, with an error in a change of 13% (15% among films), against a bar of 10% and 69% for predicting no change", "least_change_taken_as_resolved": "17%"}}}, "density_g_per_cm3": {"mean": 7.047, "standard_error": 0.055, "cells": 6}, "youngs_modulus_gpa": {"mean": 77.039, "standard_error": 2.155, "cells": 6}, "refractive_index": {"mean": 2.086, "standard_error": 0.01, "cells": 4}, "static_dielectric_constant": {"mean": 17.991, "standard_error": 0.492, "cells": 4}, "tauc_gap_ev": {"mean": 4.352, "standard_error": 0.094, "cells": 4}, "mean_coordination": {"mean": 5.38, "standard_error": 0.047, "cells": 6}, "mean_bond_length_angstrom": {"mean": 1.951, "standard_error": 0.002, "cells": 6}, "formation_energy_ev_per_atom": {"mean": -2.805, "standard_error": 0.012, "cells": 6}, "reuss_lower_bound_on_youngs_modulus_gpa": 57.171, "neighbours": {"O": {"Ta": {"number": 2.007, "median_distance_angstrom": 1.954}, "Te": {"number": 0.202, "median_distance_angstrom": 1.923}}, "Ta": {"O": {"number": 5.609, "median_distance_angstrom": 1.954}}, "Te": {"O": {"number": 3.826, "median_distance_angstrom": 1.923}}}, "spectrum": {"note": "Near and below the gap it includes the defect states that so fast a quench leaves.", "photon_energy_ev": [3.4, 3.9, 4.4, 4.9, 5.4, 5.9, 6.4, 6.9, 7.4], "epsilon_2": [0.0, 0.0, 0.051, 0.571, 2.036, 4.27, 5.416, 5.616, 5.2]}, "notes_on_the_results": {"remarks": ["HSE06's highest filled and lowest empty levels at Γ, which may be a defect's, lie 4.06, 4.31, 4.30, 4.68 eV apart in the cells. It puts the six levels on each side of the gap 1.00 eV further apart, on average, than r²SCAN does.", "Tauc's line is fitted to the cells' mean r²SCAN spectrum of independent electrons, raised by that much, where α is 30,000 to 200,000 cm⁻¹. α first reaches 10,000 cm⁻¹ at 4.55 eV and 100,000 cm⁻¹ at 5.15 eV.", "The cells' own indices are 2.065, 2.080, 2.113, 2.087, and those cells' mean density is 7.042 g/cm³."]}, "run_times": ["melt and quench on the learned potential PET-MAD-S 1.6 (with VASP's single points, to correct its pressure), 6 runs (100 to 103 atoms): 7,101 to 8,762 s each on 4 vCPUs (AMD EPYC).", "r²SCAN+rVV10 relaxation in VASP, 6 runs (100 to 103 atoms): 614 to 2,279 s each on 16 vCPUs (AMD EPYC).", "r²SCAN response to a field in VASP, 4 runs (103 atoms): 1,470 to 2,846 s each on 16 vCPUs (AMD EPYC, Intel Xeon).", "r²SCAN response to a field in VASP (again, by damped steps, as the Born charges had missed their sum rule), 2 runs (103 atoms): 2,002 to 4,770 s each on 16 vCPUs (AMD EPYC, Intel Xeon).", "r²SCAN+rVV10 force constants in VASP, 4 runs (103 atoms): 467 to 2,067 s each on 16 vCPUs (AMD EPYC, Intel Xeon).", "r²SCAN+rVV10 elastic constants in VASP, 6 runs (100 to 103 atoms): 840 to 1,415 s each on 16 vCPUs (AMD EPYC, Intel Xeon).", "HSE06 levels in VASP, 4 runs (103 atoms): 321 to 440 s each on 16 vCPUs (AMD EPYC, Intel Xeon).", "r²SCAN optical spectrum in VASP, 4 runs (103 atoms): 964 to 1,613 s each on 16 vCPUs (AMD EPYC)."]}